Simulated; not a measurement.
{"formula": "C12H28N6NiO6", "space_group": "P-1", "property": "band gap and magnetic moments under pressure", "method": {"name": "r²SCAN+rVV10, from cells of slightly less and more volume with the shape and atoms relaxed, at 0 K", "program": "dft", "known_error": "In our tests of r²SCAN on nine mostly stiff crystals without moments, the gap's dE/d ln V was on average 1.0 eV from the measured one and its dE/dP 7 meV per GPa, though a soft crystal's error per GPa can be many times that, and those tests say nothing of a magnet's slopes."}, "notes": ["Its molecules, chains or layers are only weakly bound to one another, so the modulus, and any slope per GPa, is rough.", "The remaining notes are on the crystal's structure and ground state.", "Without a U, the gap in r²SCAN+rVV10 of a compound with moments on an open d shell can be several times too narrow.", "r²SCAN+rVV10 can choose the wrong magnetic order, or give one to a crystal that really has none."], "caution": "Some of these results are doubtful; see the notes after them.", "values": {"gap_slope_with_pressure_meV_per_GPa": null, "gap_slope_with_log_volume_eV": null, "least_direct_gap_slope_with_log_volume_eV": 1.92, "log_moment_slope_with_log_volume": null, "hydrostatic_bulk_modulus_GPa": 16.5}, "structure": {"cell": {"a": 7.087, "b": 7.847, "c": 8.232, "alpha": 94.35, "beta": 113.47, "gamma": 99.64}, "sites": [["N", "2i", 0.1335, 0.2607, 0.2011], ["N", "2i", 0.1951, 0.1209, 0.8948], ["N", "2i", 0.2383, 0.8835, 0.1556], ["H", "2i", 0.0648, 0.4894, 0.2964], ["H", "2i", 0.0778, 0.3988, 0.9869], ["H", "2i", 0.1074, 0.1539, 0.774], ["H", "2i", 0.1538, 0.6575, 0.8765], ["H", "2i", 0.1742, 0.8577, 0.6659], ["H", "2i", 0.1641, 0.6424, 0.5763], ["H", "2i", 0.1417, 0.0343, 0.4406], ["H", "2i", 0.2874, 0.0418, 0.8775], ["H", "2i", 0.3106, 0.498, 0.1791], ["H", "2i", 0.3666, 0.1661, 0.6238], ["H", "2i", 0.3966, 0.3694, 0.9414], ["H", "2i", 0.4035, 0.3828, 0.4351], ["H", "2i", 0.4133, 0.1744, 0.3446], ["H", "2i", 0.4703, 0.2451, 0.117], ["Ni", "1a", 0, 0, 0], ["C", "2i", 0.0122, 0.6495, 0.7539], ["C", "2i", 0.0744, 0.7256, 0.6141], ["C", "2i", 0.2144, 0.3721, 0.0956], ["C", "2i", 0.2323, 0.1685, 0.4993], ["C", "2i", 0.31, 0.2499, 0.3711], ["C", "2i", 0.3355, 0.2815, 0.0146], ["O", "2i", 0.1049, 0.2699, 0.5441], ["O", "2i", 0.2284, 0.8027, 0.2773], ["O", "2i", 0.3937, 0.8847, 0.1191]], "relaxed_in": "r²SCAN+rVV10", "starting_structure": "a measured one from the Crystallography Open Database"}, "ground_state": {"method": "r²SCAN+rVV10", "program": "dft", "energy_above_hull_meV_per_atom": 266, "band_gap_eV": 1.8, "magnetic_order": "ferromagnetic", "kind_of_order_is_decided_in_this_method": false}, "notes_on_the_results": {"notes": ["With 2% less and more volume (steps of 0.02 in ln V), and the shape and atoms relaxed, in the same magnetic order, the pressure changes by +0.36 and −0.30 GPa, which is a bulk modulus of 16.5 GPa. Each 1% of volume changes a by 0.31%, b by 0.36% and c by 0.23%, and the angles too.", "The r²SCAN+rVV10 gap changes by −14 meV when squeezed and by −4 meV when stretched. Those make no single slope. The squeezed side alone gives a dE/d ln V of 0.70 eV and the stretched side −0.22, and neither counts as a result.", "The least direct gap changes by −39 meV when squeezed and by +37 meV when stretched, so its dE/d ln V is 1.92 eV and its dE/dP is −116.3 meV per GPa.", "The moments are too weak for a slope, at 0.041 μB per atom. From the squeezed cell to the stretched one, the integral of the spin density's size is 0.041, 0.041 and 0.041 μB per atom.", "The remaining notes are on the crystal's structure and ground state.", "The magnetic order is undecided, since the lowest states are too close to rank with confidence. The spins lie 7.1 Å or more apart and hardly couple, so they would be paramagnetic at all but the lowest temperatures.", "The gap depends on the order: in r²SCAN+rVV10 and on the same k-points, another state, with opposed spins and no net moment, has a gap that is 0.12 eV wider."]}, "run_times": {"this_property": ["r²SCAN+rVV10 relaxation in a fixed cell, 11 runs (53 atoms, 96 k-points, spin-polarised): from 49 s (1 step) to 3.6 min (8 steps) on 16 vCPUs, summing to 22 min.", "r²SCAN+rVV10 single point with band energies, 3 runs (53 atoms, 96 k-points, bands at 51 k-points, spin-polarised): 36 to 70 s each on 16 vCPUs (Intel Xeon), summing to 2.4 min.", "Together these used 6.5 vCPU-hours."]}}